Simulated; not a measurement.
{"material": "amorphous Dy₀.₇Zr₀.₃O₁.₄₁N₀.₁₆ on InSb", "family": "amorphous insulators on silicon, germanium and other cubic channels", "design": {"channel": "InSb", "host": "Dy", "guest": "Zr", "share": 0.3, "nitrogen": 0.1}, "what": "one cell of amorphous Dy₀.₇Zr₀.₃O₁.₄₁N₀.₁₆", "formula": "Dy28Zr12N6O57", "method": "Quenched from the melt with the learned potential PET-MAD, which also gave the vibrations, and relaxed with its cell in r²SCAN (our DFT code). The gap with vibrations is from one snapshot, so its difference from the gap at rest is noisy. A gap is at Γ. It passes over one filled level for every 20 anions, and up to as many empty ones that are spread over fewer than ten atoms. The optical permittivity is from r²SCAN in VASP.", "check_against_measurements": {"summary": "This method failed its check, against internal photoemission from one group on 12 channels and photoemission from seven groups on silicon. Between channels, a change in the insulator's conduction edge over the channel's valence edge was 0.68 eV off (root mean square), where 0.5 was allowed and predicting no change gives 0.70. A change of insulator was 0.69 eV off for electrons, against 0.64, and 0.87 for holes, against 0.92. Without silica, both were about twice as far off as predicting no change. Against internal photoemission, the conduction edges of insulators other than silica lay 0.5 eV too low on silicon, on average, and 0.5 eV too high on germanium. Barriers for holes were 0.7 eV too high on average, and Al₂O₃'s and HfO₂'s on silicon 0.9 to 2.3 eV too high. Nine of the alloy channels weren't compared, SiGe among them. The channel's gap, which the barrier for electrons subtracts, is unchecked, as are the density, the permittivity and the bonds.", "properties": {}}, "known_limit": "Where our DFT code holds a lanthanide's 4f shell in the core, it uses pslibrary's PAW files with an added f projector. That projector was set by agreement with VASP, so a repeat in VASP isn't wholly independent.", "caveats": ["The learned potential treated Dy as Y. DFT has Dy with its 4f shell in the core, so the edges leave out any 4f levels.", "By our own rule, a cell is partly crystallised if its cations' strongest Bragg peak is over half a perfect crystal's. Glassy ones have 0.15 to 0.4 of it, and some lie between.", "The hybrid's gaps of these glasses can miss those of real films by about 2 eV either way. Silica's is 9.9 eV against a measured 8.9 (Afanas'ev and Stesmans, 2000)."], "quench_ps": 14.1, "partly_crystallised": false, "density_g_cm3": 7.301, "optical_permittivity_zz": 4.267, "gap_ev": {"r2scan": 3.442, "hse06": 4.294, "dielectric_dependent_pbe0": 4.907, "dielectric_dependent_pbe0_with_vibrations": 4.584}, "cations": {"Dy": {"anions_around": 6.357, "median_bond_angstrom": 2.302}, "Zr": {"anions_around": 5.917, "median_bond_angstrom": 2.109}}, "largest_force_left_ev_angstrom": 0.05, "structure_from_learned_potential": {"lattice_angstrom": [[11.532, 0.0, 0.0], [0.0, 11.532, 0.0], [0.0, 0.0, 11.532]], "sites_fractional": [["O", 0.3102, 0.6229, 0.1591], ["Dy", 0.6162, 0.4247, 0.6205], ["Dy", 0.5342, 0.6481, 0.396], ["Dy", 0.7174, 0.4547, 0.1537], ["O", 0.8511, 0.0253, 0.7511], ["O", 0.3954, 0.5256, 0.3983], ["O", 0.1499, 0.3286, 0.5945], ["Dy", 0.9785, 0.5898, 0.1463], ["Dy", 0.0031, 0.7524, 0.8991], ["Zr", 0.4175, 0.9498, 0.9291], ["O", 0.9499, 0.8835, 0.2913], ["O", 0.6153, 0.1552, 0.731], ["Dy", 0.9108, 0.4314, 0.8588], ["Dy", 0.4197, 0.1342, 0.6894], ["O", 0.6736, 0.2976, 0.0701], ["O", 0.363, 0.3866, 0.146], ["O", 0.3802, 0.8589, 0.082], ["O", 0.531, 0.7563, 0.2271], ["Dy", 0.457, 0.3579, 0.305], ["O", 0.8316, 0.6193, 0.2711], ["Dy", 0.2209, 0.5159, 0.3107], ["Dy", 0.4996, 0.7318, 0.7383], ["O", 0.4489, 0.5234, 0.6666], ["O", 0.4976, 0.0602, 0.0486], ["N", 0.8791, 0.6357, 0.803], ["Zr", 0.9129, 0.1233, 0.901], ["O", 0.9641, 0.1399, 0.5277], ["Zr", 0.5986, 0.164, 0.4425], ["O", 0.2043, 0.1502, 0.0617], ["Dy", 0.0624, 0.2602, 0.1277], ["N", 0.5381, 0.1621, 0.2805], ["O", 0.4924, 0.3354, 0.9114], ["Dy", 0.0278, 0.9746, 0.6371], ["N", 0.6738, 0.8373, 0.3932], ["O", 0.7526, 0.9447, 0.1774], ["O", 0.1438, 0.87, 0.5184], ["O", 0.538, 0.594, 0.8625], ["Dy", 0.1602, 0.198, 0.4628], ["O", 0.4756, 0.9487, 0.7503], ["O", 0.2619, 0.3742, 0.927], ["N", 0.6786, 0.8025, 0.6932], ["Zr", 0.046, 0.4817, 0.5889], ["Dy", 0.8056, 0.1693, 0.637], ["O", 0.0118, 0.2783, 0.9409], ["Zr", 0.4077, 0.461, 0.8327], ["O", 0.0005, 0.8152, 0.7253], ["Dy", 0.1633, 0.2824, 0.7897], ["O", 0.2748, 0.3276, 0.3856], ["O", 0.1021, 0.6316, 0.005], ["Dy", 0.6633, 0.2697, 0.8829], ["O", 0.4945, 0.2989, 0.5113], ["N", 0.1095, 0.4455, 0.1625], ["Zr", 0.8533, 0.7385, 0.6564], ["O", 0.6656, 0.5748, 0.5299], ["O", 0.8449, 0.2566, 0.7987], ["O", 0.4611, 0.7818, 0.5451], ["O", 0.7371, 0.0929, 0.9466], ["O", 0.7293, 0.2956, 0.5059], ["O", 0.258, 0.0843, 0.5808], ["Dy", 0.7183, 0.6124, 0.9012], ["O", 0.4888, 0.0326, 0.5128], ["O", 0.8456, 0.3715, 0.2716], ["O", 0.7098, 0.4383, 0.7925], ["O", 0.1749, 0.5494, 0.5028], ["O", 0.9175, 0.1143, 0.0913], ["Dy", 0.3267, 0.4179, 0.5515], ["Dy", 0.0249, 0.7611, 0.429], ["Dy", 0.3774, 0.2333, 0.0295], ["Zr", 0.2286, 0.509, 0.0422], ["O", 0.347, 0.3191, 0.7193], ["O", 0.614, 0.4839, 0.3112], ["Dy", 0.8015, 0.5079, 0.4166], ["Zr", 0.9355, 0.9353, 0.1212], ["O", 0.8872, 0.7695, 0.0644], ["Dy", 0.6723, 0.9701, 0.8112], ["O", 0.7113, 0.0394, 0.5277], ["Dy", 0.2287, 0.8005, 0.1881], ["O", 0.2519, 0.8894, 0.8915], ["O", 0.0671, 0.452, 0.7592], ["Dy", 0.7239, 0.7567, 0.1967], ["Zr", 0.814, 0.9508, 0.3923], ["O", 0.0829, 0.1018, 0.8058], ["Dy", 0.4817, 0.9479, 0.2233], ["N", 0.8929, 0.8716, 0.5265], ["O", 0.6486, 0.6219, 0.0787], ["O", 0.7751, 0.1281, 0.3332], ["O", 0.1076, 0.6763, 0.2783], ["O", 0.3338, 0.5945, 0.9205], ["O", 0.9823, 0.954, 0.9401], ["Zr", 0.1593, 0.0186, 0.9501], ["O", 0.1152, 0.9239, 0.1073], ["O", 0.8493, 0.5029, 0.0215], ["O", 0.5515, 0.8256, 0.9198], ["Dy", 0.4682, 0.6829, 0.0484], ["Dy", 0.6979, 0.129, 0.1453], ["Dy", 0.3211, 0.9185, 0.5027], ["O", 0.3246, 0.9093, 0.3162], ["O", 0.0424, 0.2036, 0.3103], ["O", 0.9299, 0.6197, 0.5351], ["Zr", 0.8938, 0.2484, 0.3825], ["O", 0.3334, 0.1082, 0.8714], ["O", 0.9402, 0.3888, 0.4902], ["Zr", 0.6083, 0.8916, 0.5447]]}, "structure_after_r2scan": {"lattice_angstrom": [[11.706, -0.131, -0.098], [-0.131, 11.056, -0.131], [-0.098, -0.131, 11.674]], "sites_fractional": [["O", 0.299, 0.6298, 0.1533], ["Dy", 0.6147, 0.4293, 0.6306], ["Dy", 0.5389, 0.6524, 0.397], ["Dy", 0.7114, 0.4568, 0.1555], ["O", 0.8395, 0.0239, 0.7642], ["O", 0.3942, 0.5297, 0.3919], ["O", 0.1505, 0.3273, 0.5764], ["Dy", 0.9761, 0.588, 0.1425], ["Dy", 0.0166, 0.7584, 0.8992], ["Zr", 0.4037, 0.9428, 0.9276], ["O", 0.9201, 0.8665, 0.2904], ["O", 0.6206, 0.1543, 0.7397], ["Dy", 0.9291, 0.4475, 0.8643], ["Dy", 0.4233, 0.1401, 0.6984], ["O", 0.6302, 0.303, 0.0732], ["O", 0.3694, 0.3926, 0.1378], ["O", 0.3792, 0.8578, 0.0839], ["O", 0.5365, 0.7607, 0.2298], ["Dy", 0.4564, 0.356, 0.2976], ["O", 0.8347, 0.6032, 0.2705], ["Dy", 0.2226, 0.5238, 0.3026], ["Dy", 0.5007, 0.7277, 0.7427], ["O", 0.4443, 0.5336, 0.6676], ["O", 0.4892, 0.0613, 0.0344], ["N", 0.8823, 0.6462, 0.8102], ["Zr", 0.9103, 0.127, 0.9044], ["O", 0.9633, 0.1372, 0.528], ["Zr", 0.598, 0.1686, 0.4518], ["O", 0.2192, 0.1493, 0.0666], ["Dy", 0.0744, 0.2506, 0.1303], ["N", 0.5463, 0.1601, 0.2886], ["O", 0.4882, 0.3158, 0.8734], ["Dy", 0.0521, 0.9751, 0.6303], ["N", 0.6774, 0.8276, 0.4092], ["O", 0.7363, 0.9475, 0.1558], ["O", 0.1489, 0.8693, 0.4979], ["O", 0.539, 0.5829, 0.868], ["Dy", 0.172, 0.1869, 0.4526], ["O", 0.4669, 0.9452, 0.7563], ["O", 0.2653, 0.369, 0.9197], ["N", 0.6787, 0.8038, 0.7025], ["Zr", 0.048, 0.4815, 0.5775], ["Dy", 0.812, 0.1697, 0.6444], ["O", 0.0264, 0.2735, 0.9446], ["Zr", 0.4023, 0.4612, 0.8273], ["O", 0.0156, 0.8192, 0.7268], ["Dy", 0.1629, 0.2795, 0.7749], ["O", 0.2806, 0.3209, 0.3772], ["O", 0.0788, 0.5918, 0.9775], ["Dy", 0.6689, 0.2842, 0.8884], ["O", 0.4928, 0.3041, 0.5172], ["N", 0.1119, 0.4441, 0.1616], ["Zr", 0.8577, 0.7462, 0.6645], ["O", 0.6634, 0.5751, 0.532], ["O", 0.8529, 0.2674, 0.8036], ["O", 0.463, 0.7782, 0.5468], ["O", 0.741, 0.1122, 0.9565], ["O", 0.7282, 0.3039, 0.5178], ["O", 0.258, 0.0799, 0.5876], ["Dy", 0.7214, 0.6181, 0.906], ["O", 0.4901, 0.0374, 0.5281], ["O", 0.8208, 0.3352, 0.2603], ["O", 0.7172, 0.4488, 0.7931], ["O", 0.1697, 0.5609, 0.4914], ["O", 0.9154, 0.1224, 0.1006], ["Dy", 0.327, 0.4249, 0.5427], ["Dy", 0.0205, 0.7494, 0.4259], ["Dy", 0.3891, 0.2361, 0.018], ["Zr", 0.2232, 0.5062, 0.0344], ["O", 0.3351, 0.3241, 0.7073], ["O", 0.613, 0.4856, 0.3129], ["Dy", 0.7895, 0.4962, 0.4195], ["Zr", 0.9333, 0.9364, 0.1251], ["O", 0.8939, 0.7639, 0.0633], ["Dy", 0.6639, 0.9783, 0.8283], ["O", 0.7108, 0.0419, 0.536], ["Dy", 0.2322, 0.8171, 0.1939], ["O", 0.2309, 0.879, 0.9064], ["O", 0.0693, 0.4497, 0.7444], ["Dy", 0.7281, 0.76, 0.2065], ["Zr", 0.816, 0.9448, 0.4125], ["O", 0.0801, 0.0973, 0.7976], ["Dy", 0.4925, 0.9586, 0.2123], ["N", 0.9073, 0.8722, 0.5355], ["O", 0.6508, 0.6278, 0.0808], ["O", 0.7806, 0.1139, 0.3419], ["O", 0.1056, 0.6846, 0.2696], ["O", 0.3322, 0.6002, 0.9214], ["O", 0.9812, 0.9596, 0.9472], ["Zr", 0.1558, 0.0279, 0.9474], ["O", 0.1068, 0.932, 0.119], ["O", 0.8389, 0.4915, 0.0213], ["O", 0.5394, 0.8203, 0.9221], ["Dy", 0.4687, 0.68, 0.0522], ["Dy", 0.7182, 0.1492, 0.1571], ["Dy", 0.3294, 0.9155, 0.4999], ["O", 0.3398, 0.9224, 0.3171], ["O", 0.0486, 0.1875, 0.3083], ["O", 0.9239, 0.6162, 0.5431], ["Zr", 0.9051, 0.2357, 0.3786], ["O", 0.3201, 0.1038, 0.8666], ["O", 0.9443, 0.3918, 0.4668], ["Zr", 0.6086, 0.8904, 0.5569]]}, "run_times": ["r²SCAN and HSE06 on the channel's crystal in our DFT code (8 atoms): 59 s on 16 vCPUs (AMD EPYC).", "melt, quench and vibrations of the glass with PET-MAD, 6 runs (103 atoms): 1,175 to 1,328 s each on 4 vCPUs (Intel Xeon).", "r²SCAN relaxation of the glass in our DFT code, 6 runs (103 atoms): 231 to 883 s each on 16 vCPUs (AMD EPYC, Intel Xeon).", "levels of the glass in our DFT code, once with HSE06 and twice with dielectric-dependent PBE0, 6 runs (103 atoms): 333 to 841 s each on 16 vCPUs (AMD EPYC, Intel Xeon).", "melt and quench of the insulator on the channel with PET-MAD, 10 runs (272 atoms): 705 to 1,383 s each on 16 vCPUs (AMD EPYC, Intel Xeon).", "r²SCAN relaxation of the stack in our DFT code, 10 runs (272 atoms): 564 to 2,180 s each on 16 vCPUs (Intel Xeon)."]}